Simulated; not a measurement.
{"molecule": "TaCl4(OtBu)", "what": "The cross section and rate for the ionisation of (tert-butoxo)tetrachlorotantalum by electrons, with its polarisability, in the gas", "formula": "C4H9Cl4OTa", "ligands": {"OtBu": "tert-butoxo"}, "about": "Each species is calculated as one molecule in vacuum, in its lowest form found. Molecules are chosen to fill series, and some have never been made.", "series": ["The ions of MCl4(OtBu), in the gas", "The ions of TaCl4X, in the gas"], "method": {"structure": "The lowest form found of the neutral, a singlet, from starts that the learned potential OrbMol-v2 proposed. It was relaxed in ωB97X-D3(BJ), in PySCF.", "cross_section": "The binary-encounter-Bethe (BEB) model of Kim and Rudd (Phys. Rev. A 50, 3954), a formula with no fitted constant, on the binding and kinetic energies of Hartree–Fock orbitals from PySCF 2.15.1. Those are in def2-TZVP. The level with the largest share (87%) of the orbital that ωB97X-D3(BJ)'s ion lacks is moved to ωB97M-V's vertical ionisation energy, as is any that lies above that, and the others keep Hartree–Fock's energies, which are often too deep. The rates depend strongly on those levels, so they're rougher than the peak. It's the total over all the ions that a collision gives, but leaves out excitation followed by autoionisation. Orbitals of like energies are listed together. Atoms beyond Ne have that basis uncontracted, and SBKJC core potentials, after Huo and Kim (Chem. Phys. Lett. 319, 576). Ionisation from those cores is left out.", "on_G₀W₀'s_levels": "The same sum, on ωB97X-D3(BJ)'s orbitals in that basis, with their binding energies from PySCF's G₀W₀ (density-fitted, by analytic continuation), and with no level moved. Each estimates a band of the photoelectron spectrum, without spin–orbit coupling, though beyond about 20 eV a real band often breaks up into satellites. Levels that DFT puts deeper than 40 eV only keep DFT's energies, and are marked so. A level's make-up is Löwdin's, in the free atoms' orbitals.", "dipole_and_polarisability": "ωB97M-V without its VV10 term, in PySCF, with all electrons in x2c-TZVPPall and diffuse functions. The polarisability is the electronic part alone, from the dipole in small static fields."}, "checks_against_measurements": ["On 1 measured peak cross section of a transition metal's compound, BEB on Hartree–Fock's levels is off by 0.30 Å² (2.0%), but that is too few to judge. BEB on G₀W₀'s levels is off by 9.7%.", "The rates, and the cross sections away from the peak, aren't checked.", "On 23 measured first photoelectron bands of transition metals' compounds (mostly closed shells), G₀W₀ is off by a mean of 0.25 eV (2.6%) and at most 0.7 eV, which passes the limit of 5% that was set beforehand. Their deeper levels aren't checked.", "On 16 measured polarisabilities (of hydrides, halides, three metallocenes and OsO4), ωB97M-V is off by a mean of 0.31 Å³ (3.6%), which passes the limit of 6% that was set beforehand, as do its trends. It had no case like this one, so this counts as unchecked."], "doubts": ["Some of these results are doubtful; see the notes after them."], "vertical_ionisation_energy_eV": {"ωB97M-V": 10.6, "PBE0-D3(BJ)": 10.08, "r²SCAN-D4": 9.77, "B2GP-PLYP-D3(BJ)": 10.26}, "Hartree–Fock_orbitals_[binding_eV,kinetic_eV,electrons]": [[11.6, 25.9, 2, "moved to the ionisation energy"], [12.1, 26.5, 4], [12.3, 24.8, 2], [12.4, 31.4, 2], [12.9, 31.7, 2], [13.6, 22.1, 2], [13.6, 32.1, 4], [14.2, 24.9, 2], [14.3, 29.1, 2], [14.7, 22.1, 2], [14.8, 27.3, 2], [15.1, 31.9, 4], [15.2, 27.2, 2], [15.5, 35.1, 2], [15.7, 23.8, 2], [16.3, 32.6, 4], [18.1, 37.2, 4], [18.7, 37.3, 2], [22.2, 46.6, 2], [26.4, 35.1, 4], [29.2, 15.9, 6], [29.9, 33.7, 2], [30.1, 23.2, 2], [37.6, 71.4, 2], [53.4, 46.6, 6], [92.4, 36.2, 2], [306.6, 435.9, 8], [561.2, 794.3, 2]], "BEB_cross_section_Å²": {"12 eV": 0.182, "15 eV": 2.1, "20 eV": 8.16, "30 eV": 17.0, "50 eV": 24.6, "70 eV": 26.4, "100 eV": 25.8, "200 eV": 20.6, "500 eV": 12.1, "1000 eV": 7.35}, "its_peak": {"eV": 76, "Å²": 26.4}, "BEB_rate_coefficient_for_Maxwellian_electrons_m³_per_s": {"kT = 2 eV": {"value": 3.1e-16, "with_the_methods'_highest_and_lowest_ionisation_energies": [3.1e-16, 3.8e-16]}, "kT = 3 eV": {"value": 3.4e-15, "with_the_methods'_highest_and_lowest_ionisation_energies": [3.4e-15, 3.7e-15]}, "kT = 5 eV": {"value": 2.8e-14, "with_the_methods'_highest_and_lowest_ionisation_energies": [2.8e-14, 2.9e-14]}, "kT = 10 eV": {"value": 1.6e-13, "with_the_methods'_highest_and_lowest_ionisation_energies": [1.6e-13, 1.7e-13]}}, "on_G₀W₀'s_levels": {"G₀W₀_levels_[binding_eV,kinetic_eV,electrons,make-up]": [[10.7, 26.3, 2, "100% Cl 3p"], [11.0, 29.2, 2, "88% Cl 3p"], [11.3, 27.4, 4, "91% Cl 3p"], [11.3, 29.6, 2, "87% Cl 3p"], [11.7, 34.4, 2, "65% Cl 3p"], [12.5, 25.4, 2, "82% Cl 3p"], [12.5, 30.1, 4, "55% Cl 3p, 26% C 2p"], [13.1, 27.0, 2, "54% Cl 3p, 27% C 2p"], [13.2, 30.9, 2, "43% Cl 3p, 31% C 2p"], [13.5, 22.9, 2, "60% Cl 3p"], [13.7, 27.8, 2, "67% Cl 3p, 24% Ta 5d"], [13.9, 29.5, 4, "40% C 2p, 28% H 1s"], [13.9, 34.0, 2, "38% C 2p, 27% H 1s"], [14.3, 23.9, 2, "75% Cl 3p"], [14.4, 36.5, 2, "44% C 2p, 27% H 1s"], [15.0, 32.8, 4, "45% C 2p, 24% H 1s"], [16.4, 35.1, 4, "48% C 2p, 24% O 2p"], [17.2, 36.7, 2, "53% C 2p"], [19.8, 48.7, 2, "34% O 2p"], [23.3, 35.9, 4, "47% C 2s, 31% H 1s"], [24.3, 16.0, 6, "92% Cl 3s"], [25.4, 23.7, 2, "55% Cl 3s"], [25.6, 35.3, 2, "35% C 2s, 27% Cl 3s"], [31.6, 71.0, 2, "63% O 2s"], [48.1, 46.5, 6, "97% Ta 5p", "DFT's"], [82.5, 36.6, 2, "98% Ta 5s", "DFT's"], [280.7, 435.5, 8, "99% C 1s", "DFT's"], [524.9, 793.7, 2, "100% O 1s", "DFT's"]], "BEB_cross_section_Å²": {"12 eV": 0.525, "15 eV": 3.82, "20 eV": 11.1, "30 eV": 21.2, "50 eV": 29.2, "70 eV": 30.8, "100 eV": 29.8, "200 eV": 23.4, "500 eV": 13.6, "1000 eV": 8.21}, "its_peak": {"eV": 72, "Å²": 30.8}, "BEB_rate_coefficient_for_Maxwellian_electrons_m³_per_s": {"kT = 2 eV": 5.3e-16, "kT = 3 eV": 5.2e-15, "kT = 5 eV": 3.8e-14, "kT = 10 eV": 2.1e-13}, "agreement": "Its first level, at 10.66 eV, is 1% above ωB97M-V's vertical ionisation energy. Its peak is 16% above that on Hartree–Fock's levels, and its rate at kT = 3 eV is 52% above theirs."}, "in_ωB97M-V": {"dipole_moment_D": 4.89, "mean_polarisability_Å³": 23.1}, "atoms_in_ωB97X-D3(BJ)_Å": "Ta 0.000 0.000 0.000; Cl 0.244 0.185 -2.283; Cl -2.299 -0.219 -0.326; Cl -0.445 1.532 1.662; Cl 2.260 0.600 0.182; C 1.890 -3.270 -0.080; C 0.928 -2.891 1.040; C 1.654 -2.558 2.338; C -0.172 -3.926 1.237; O 0.260 -1.669 0.615; H 1.342 -3.439 -1.019; H 2.630 -2.471 -0.239; H 2.424 -4.195 0.186; H 2.181 -3.450 2.708; H 2.391 -1.758 2.174; H 0.939 -2.230 3.108; H 0.270 -4.880 1.561; H -0.719 -4.093 0.297; H -0.885 -3.591 2.005", "notes_on_the_results": {"doubts": ["ωB97M-V lies 0.34 eV outside the other functionals' range for the vertical ionisation energy, so the main value is unsure. In smaller compounds of transition metals where it did so, CCSD(T) usually lay towards the others."]}, "run_times": ["ωB97X-D3(BJ) relaxations of a neutral species, with its vibrations, and its single points in four functionals and with spin–orbit coupling, and its ions at that structure, its Hartree–Fock orbitals and its dipole in small fields, in PySCF (19 atoms): 1,617 s on 16 vCPUs (AMD EPYC).", "ωB97X-D3(BJ) single points of a neutral and its cation, with the neutral's Hartree–Fock orbitals and G0W0 levels, in PySCF (19 atoms): 387 s on 16 vCPUs (AMD EPYC)."]}